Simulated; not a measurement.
{"formula": "BaGeS2", "space_group": "Pmc2_1", "property": "orbital make-up of the electronic states", "method": {"name": "r²SCAN+rVV10, with Löwdin's projections of the states", "program": "our DFT code", "known_error": "In our tests on 61 crystals, our DFT code and VASP agreed within 0.05 eV on a centre and 1 point on a share nine times in ten, but another choice of orbitals often changes a share by 10 to 60% of itself, and typically moves a centre by 0.1 eV, or by 0.3 for an early metal's d and 0.7 for a metal's p."}, "notes": ["Our DFT code projects the states on free atoms' orbitals, made orthogonal by Löwdin's method, and our own script averages over energy, so counts and shares are approximate.", "A shell's centre is the mean energy of the middle 80% of its filled states, over all its element's atoms, and its marks are the means around their 10% and 90% points. Its count includes its share of the bonds, so a formally empty shell has one too.", "Energies are from the valence-band top, and states are counted down to −17 eV. A shell may have gaps between its marks, so its centre is a mean and needn't be a level. Weight in a distant band can pull a mark far out, and the centre too.", "The shares of the highest filled and the lowest empty state are means over any states that are degenerate with them. Those within 0.3 eV can differ, since a flatter band nearby can outweigh that state.", "The rest of the states lies in shells that aren't named, such as most elements' outer s, or in no orbital, as between the atoms. Most metals' empty p shells aren't projected on, so their neighbours' counts and shares take in part of that weight.", "The empty d shell of Ba is projected on for the shares, and not for the counts.", "The d shell of Ba is wide enough to take in part of the neighbours' states, so its weight in the filled states can be too high.", "These states are calculated without spin–orbit coupling, which would split Ba 5p.", "The remaining notes are on the crystal's structure and ground state.", "The gap in r²SCAN+rVV10 is typically 20 to 30% too narrow, by our tests."], "values": {"filled_shells": {"Ba 5p": {"electrons_per_atom": 6.0, "centre_eV": -12.14, "lower_mark_eV": -13.2, "upper_mark_eV": -11.1}, "Ge 4s": {"electrons_per_atom": 1.7, "centre_eV": -6.92, "lower_mark_eV": -12.7, "upper_mark_eV": -0.8}, "Ge 4p": {"electrons_per_atom": 2.2, "centre_eV": null, "lower_mark_eV": null, "upper_mark_eV": -0.6}, "S 3p": {"electrons_per_atom": 4.9, "centre_eV": -2.21, "lower_mark_eV": -4.9, "upper_mark_eV": -0.8}}, "shares_within_0.3_eV_of_the_valence_band_top_percent": {"S 3p": 58, "Ge 4s": 17, "Ge 4p": 16, "Ba 5d": 6, "the rest": 3}, "shares_within_0.3_eV_of_the_conduction_band_bottom_percent": {"Ge 4p": 65, "Ba 5d": 9, "S 3p": 7, "Ge 4s": 2, "the rest": 16}, "shares_of_the_highest_filled_state_percent": {"S 3p": 60, "Ge 4s": 22, "Ge 4p": 11, "Ba 5d": 5, "the rest": 3}, "shares_of_the_lowest_empty_state_percent": {"Ge 4p": 68, "Ba 5d": 9, "S 3p": 5, "Ge 4s": 1, "the rest": 17}}, "structure": {"cell": {"a": 4.142, "b": 4.409, "c": 11.375}, "sites": [["Ba", "2a", 0, 0.1956, 0], ["Ge", "2b", 0.5, 0.3881, 0.2334], ["S", "2a", 0, 0.2873, 0.7174], ["S", "2b", 0.5, 0.3089, 0.4294]], "relaxed_in": "r²SCAN+rVV10", "starting_structure": "a calculated one from the Open Quantum Materials Database"}, "ground_state": {"method": "r²SCAN+rVV10", "program": "our DFT code", "energy_above_hull_meV_per_atom": 119, "magnetic_order": "none"}, "notes_on_the_results": {"notes": ["Part of Ge 4p lies far down, among the s bands, which pull its lower mark down to −12.4 eV, and can pull its centre too, which comes out at −3.77 eV, so neither is given as a value.", "The highest energy at which Ba 5p holds most of the states is −10.94 eV, with no empty range between that and the next filled states.", "The remaining notes are on the crystal's structure and ground state.", "Another structure of this formula, one built by analogy with a form of BaSnS₂, in space group P2_1/c, lies 18 meV per atom below the crystal."]}, "run_times": {"this_property": ["Our DFT code, r²SCAN+rVV10 single point with density of states, 2 runs (8 atoms, 108 k-points, 910-point k-mesh for the density of states): 20 to 25 s each on 16 vCPUs (AMD EPYC).", "Of these, the runs added for the analysis of the shells (methods run: r²SCAN+rVV10) used 6.7 vCPU-minutes.", "Of these, the runs added for the analysis of the band edges (methods run: r²SCAN+rVV10) used 5.3 vCPU-minutes.", "A calculation may also rest on runs that weren't added for it."]}}